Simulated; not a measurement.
{"formula": "TiCrRhZn", "space_group": "F-43m", "property": "magnetic ground state among collinear orders", "method": {"name": "r²SCAN", "program": "dft", "known_error": "On metals of V to Ni other than oxides and halides in our tests, it told rightly whether a magnet has a net moment or is an antiferromagnet in 82 of 96, made strong magnets' net moments 14% too large on average, and gave moments to 13 of 22 that have no magnetic order. Its competing phases and elements may have used any of our builds. Put on one zero, their energies agreed within 0.13 meV per atom in nine of ten, but about one magnetic run in fifty ended in another state."}, "notes": ["The moments are spins alone, and a site's is that within a sphere whose radius is about 0.4 of its atom's shortest bond.", "The polarisation is averaged over about 0.1 eV.", "r²SCAN puts the magnetic metals Cr, Fe and Co too low in energy beside many of their compounds, so one that has been made can seem unstable, most of all where that element is among its competing phases.", "r²SCAN can give a metal moments that are too large, or that the real one lacks, and can choose the wrong order."], "caution": "Some of these results are doubtful; see the notes after them.", "values": {"magnetic_order": "ferromagnetic", "kind_of_order_is_decided_in_this_method": true, "net_moment_μB_per_formula_unit": 3.0, "magnetisation_T": 0.62, "site_moments_μB": {"Ti": -0.28, "Cr": 3.12, "Rh": 0.07}, "spin_polarisation_at_fermi_level_percent": 100, "whole_band_gap_of_the_insulating_spin_eV": 0.75, "list_of_orders": [{"order": "parallel spins", "energy_meV_per_magnetic_atom": 0}, {"order": "spins opposed in 1/4 of the Cr–Cr pairs at 4.30 Å and half at 6.08 Å", "energy_meV_per_magnetic_atom": 61}, {"order": "spins opposed in half of the Cr–Cr pairs at 4.30 Å and all at 6.08 Å", "energy_meV_per_magnetic_atom": 96}, {"order": "spins opposed in 2/3 of the Cr–Cr pairs at 4.30 Å and 1/3 at 6.08 Å", "energy_meV_per_magnetic_atom": 232}]}, "structure": {"cell": {"a": 6.083}, "sites": [["Ti", "4a", 0, 0, 0], ["Cr", "4c", 0.25, 0.25, 0.25], ["Rh", "4d", 0.75, 0.75, 0.75], ["Zn", "4b", 0.5, 0.5, 0.5]], "relaxed_in": "r²SCAN", "starting_structure": "a calculated one from the Open Quantum Materials Database"}, "ground_state": {"method": "r²SCAN", "program": "dft", "energy_above_hull_meV_per_atom": 37}, "notes_on_the_results": {"notes": ["By their coarse meshes of k-points, the list's energies can be several meV off.", "The opposed moments on Ti are too small to count in the order's name, and over 0.5 μB they would make it ferrimagnetic.", "This is the lowest state found from five collinear starts. The list's distances and energies, per Cr, are from rougher runs with fewer k-points, on the structure relaxed from parallel spins. With the two compared states relaxed and with the full k-points, the best other state of short period (spins opposed in half of the pairs at 4.30 Å and all at 6.08 Å) lies 94 meV per Cr higher. An order that turns over less often, as with two layers up and two down, or unevenly, as with one spin in four, lies closer to parallel spins, at +61 meV per Cr in the rougher runs, but isn't counted as the best other state. The list leaves out further states, from +275 up.", "It is a half-metal, with its gap in the minority spin."]}}